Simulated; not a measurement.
{"formula": "CoPS3", "space_group": "C2/m", "property": "sound speeds, the Debye temperature, and rough estimates of the thermal conductivity", "method": {"name": "Christoffel's equation for sound, starting from the crystal as relaxed in r²SCAN+rVV10", "program": "dft", "run_in": "r²SCAN+rVV10", "by_quantity": ["Debye temperature, longitudinal speed of sound, transverse speed of sound: r²SCAN+rVV10, from the elastic constants"], "in_general": "The elastic constants, from strained cells in the ground state's own method, give the speeds and the Debye temperature. Cahill's model gives the conductivity of a glass, and Slack's formula a rough one for the crystal, with no scattering calculated and the anharmonicity guessed from Poisson's ratio. In our test on 51 measured crystals, with r²SCAN's elastic constants, Slack's was typically off by a factor of 2.6, either way. The ground state's own program gives the stresses. Our own scripts fit the elastic constants to them, and apply the published formulas."}, "structure": {"cell": {"a": 5.87, "b": 10.209, "c": 6.615, "beta": 107.44}, "sites": [["Co", "4g", 0, 0.169, 0], ["P", "4i", 0.4416, 0, 0.8278], ["S", "4i", 0.2427, 0, 0.241], ["S", "8j", 0.249, 0.169, 0.7568]], "relaxed_in": "r²SCAN+rVV10", "starting_structure": "a calculated one from the Materials Project"}, "values": {"longitudinal_sound_speed_of_a_polycrystal_in_km/s": 4.61, "shear_sound_speed_of_a_polycrystal_in_km/s": 2.67, "Debye_mean_of_the_sound_speeds_in_km/s": 2.61, "highest_sound_speed_in_any_direction_in_km/s": 6.63, "lowest_sound_speed_in_any_direction_in_km/s": 1.57, "acoustic_impedance_of_a_polycrystal_in_MRayl": 15.1, "Debye_temperature_from_the_elastic_constants_in_K": 292, "least_lattice_thermal_conductivity_at_300_K_by_Cahill's_model_in_W/(m_K)": 0.72, "lattice_thermal_conductivity_at_300_K_by_Slack's_formula_in_W/(m_K)": 2.5}, "notes_on_the_results": {"notes": ["Sound, from the elastic constants by the DFT code's r²SCAN+rVV10: in a polycrystal 4.61 km/s lengthwise and 2.67 in shear, from a bulk modulus of 38.5 GPa, a shear modulus of 23.3 GPa and a density of 3.27 g/cm³. Its acoustic impedance is 15.1 MRayl.", "The three waves' speeds in km/s are 6.48, 3.80 and 1.71 along a; 6.63, 3.80 and 1.57 along b; 3.35, 2.42 and 1.97 along c. Over all directions they range from 1.57 to 6.63.", "Debye temperature: 292 K, from a mean speed of 2.61 km/s, which is over the single crystal's directions and weights the slowest waves most.", "Cahill's model gives 0.72 W/(m K) at 300 K for the conductivity that its lattice would have as a glass, which is roughly the least that it could have.", "Slack's formula gives 2.5 W/(m K) at 300 K, for 10 atoms in the primitive cell and a Grüneisen parameter of 1.49, which is only guessed from Poisson's ratio, 0.25. No scattering of phonons was calculated."]}, "run_times": {"this_calculation": ["r²SCAN+rVV10 relaxation in a fixed cell for the elastic constants, 9 runs (20 atoms, 147 k-points, spin-polarised): from 29 s to 4.0 min (both of those: 5 steps) on 16 vCPUs, summing to 14 min.", "r²SCAN+rVV10 single point for the elastic constants (20 atoms, 147 k-points, spin-polarised): 31 s on 16 vCPUs (Intel Xeon).", "Together these used 3.8 vCPU-hours."]}}